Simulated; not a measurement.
{"formula": "AgAuTe4", "space_group": "P2/c", "property": "the elastic constants, and the bulk, shear and Young's moduli", "method": {"name": "small strains, starting from the crystal as relaxed in vdW-DF-cx", "program": "VASP 6.6.1", "run_in": "vdW-DF-cx", "as_run": ["VASP strained the relaxed crystal, in vdW-DF-cx."], "in_general": "The cell is strained slightly along each independent direction, its atoms are relaxed, and the elastic constants are read from the stresses, in the ground state's own method and magnetic order. The moduli are Hill's means for a dense polycrystal at 0 K. They say how a perfect crystal gives at first, and nothing of when it yields or breaks. Our DFT code, VASP or ABINIT gives the forces and stresses, and our own scripts fit the constants to them. Outside our DFT code they also relax the atoms, and they correct VASP's stress for its cutoff."}, "notes": ["VASP strained the relaxed crystal, in vdW-DF-cx."], "structure": {"cell": {"a": 8.863, "b": 4.37, "c": 10.169, "beta": 124.43}, "sites": [["Ag", "2e", 0, 0.0079, 0.25], ["Au", "2b", 0.5, 0.5, 0], ["Te", "4g", 0.1951, 0.4796, 0.2009], ["Te", "4g", 0.3126, 0.0717, 0.0503]], "relaxed_in": "vdW-DF-cx", "starting_structure": "a measured one from the Crystallography Open Database"}, "values": {"bulk_modulus_in_GPa": 41, "shear_modulus_in_GPa": 24, "Young's_modulus_in_GPa": 59}, "notes_on_the_results": {"notes": ["Elastic constants in GPa (atoms relaxed under strains of about 2%, x along a and y in the plane of a and b): C₁₁ = 67.3, C₁₂ = 33.6, C₁₃ = 23.9, C₂₂ = 53.9, C₂₃ = 18.3, C₃₃ = 102, C₄₄ = 18.5, C₅₅ = 28.1, C₆₆ = 38.6, C₁₅ = −6.7, C₂₅ = −9.1, C₃₅ = 14.4, C₄₆ = −9.6.", "A polycrystal, by Hill's mean: bulk modulus 40.6 GPa, shear modulus 23.6 GPa, Young's modulus 59.3 GPa, Poisson's ratio 0.26."]}, "run_times": {"this_calculation": ["The learned potential PET-OMat, finite-difference Hessian to precondition DFT's relaxation, 8 runs (12 atoms): 11 to 12 s each on 4 vCPUs (Intel Xeon), summing to 89 s.", "VASP, vdW-DF-cx relaxation in a fixed cell for the elastic constants, 8 runs (12 atoms, 637 k-points): from 21 min (3 steps) to 97 min (7 steps) on 16 vCPUs, summing to 7.7 h.", "Together these used 123 vCPU-hours."]}}